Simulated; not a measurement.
{"material": "amorphous Hf₉₃Ti₇ oxide", "family": "amorphous high-κ oxides", "design": {"base": "Hf", "second": "Ti", "second_percent": 7, "third": null, "third_percent": 0, "fourth": null, "fourth_percent": 0, "nitrogen": 0}, "nominal_atomic_percent": {"Hf": 31.0, "O": 66.67, "Ti": 2.33}, "method": "One cell of this glass, which learned potentials quenched from the melt and DFT then relaxed. One cell's values scatter about the glass's. Springs kept the hot anions from pairing. So fast a quench leaves more disorder than a real glass has, and the composition may really crystallise or unmix. VASP then calculated the cells in r²SCAN+rVV10 at one k-point, without spin. A cell counts as relaxed if no force is over 0.15 eV/Å. A learned potential proposes how the ions follow a strain or a field, and directions in which it slides are pinned. That can leave one cell's modulus a fifth too high. The moduli are Voigt's averages, an upper bound. Neighbours are counted within 1.32 times the cation's usual distance to its three nearest anions, and their means are over the cations. The mean bond length averages each kind of bond's median. The formation energy is from the elements' crystals and molecules, whose runs had their own cutoff and k-meshes, with no correction. The electrons' responses are plain r²SCAN's. The spectrum is of independent electrons on a finer mesh, with the empty bands raised by HSE06's shift. Tauc's line is fitted where α is 30,000 to 200,000 per cm, and no gap is given where it ends well below the cells' lowest transitions. The index is at 633 nm, from ε∞ in a finite field, with that spectrum's dispersion.", "check_against_measurements": {"summary": "Against measurements on dense films and bulk glasses of oxides and oxynitrides, this method's mean error, and its root-mean-square error in a change, were: density 1% low and 5% (45 cases); Young's modulus 18% low and 21% (29 cases); index 1% high and 3% (34 cases); dielectric constant κ 3% low and 37% (76 cases); Tauc gap 13% low and 23% (31 cases, and 1 with no value). Over amorphous materials of all sorts, they were 1% high and 2% for 50 bond lengths, and 1% high and 13% for 53 coordination numbers. No formation energy or thermal conductivity was compared.", "properties": {"density": {"bar": "met", "least_change_taken_as_resolved": "12%"}, "Young's modulus": {"bar": "missed, with an error in a change of 21% (23% among films), against a bar of 11% and 64% for predicting no change", "least_change_taken_as_resolved": "26%"}, "refractive index": {"bar": "missed, with an error in a change of 4.1% among films, against a bar of 3.5% and 19% for predicting no change", "least_change_taken_as_resolved": "7%"}, "dielectric constant κ": {"bar": "missed, with an error in a change of 37% (45% among films), against a bar of 15% and 90% for predicting no change", "least_change_taken_as_resolved": "57%"}, "Tauc gap": {"bar": "missed, with an error in a change of 23%, against a bar of 9% and 39% for predicting no change", "least_change_taken_as_resolved": "26%"}, "mean bond length": {"bar": "missed, with an error in a change of 2.7% among films, against a bar of 2% and 22% for predicting no change", "least_change_taken_as_resolved": "4%"}, "mean coordination number": {"bar": "missed, with an error in a change of 13% (15% among films), against a bar of 10% and 69% for predicting no change", "least_change_taken_as_resolved": "17%"}}}, "atoms_in_the_cell": {"Hf": 31, "O": 66, "Ti": 2}, "density_g_per_cm3": 9.064, "youngs_modulus_gpa": 150.128, "mean_coordination": 6.364, "mean_bond_length_angstrom": 2.11, "formation_energy_ev_per_atom": -3.681, "static_dielectric_constant": 18.087, "refractive_index": 2.097, "tauc_gap_ev": 4.648, "bulk_modulus_gpa": 142.223, "shear_modulus_gpa": 56.692, "electronic_dielectric_constant": 4.266, "hse06_gap_between_levels_at_gamma_ev": 4.602, "failures": [], "structure_from_the_learned_potential": {"cubic_cell_side_angstrom": 10.73, "positions_angstrom": {"Hf": [[0.022, 0.483, 10.667], [3.092, 1.036, 5.021], [5.381, 4.624, 8.292], [9.451, 6.322, 5.749], [9.078, 9.704, 7.429], [2.155, 2.792, 8.375], [3.803, 4.863, 5.608], [4.323, 3.171, 0.072], [0.134, 6.188, 2.139], [0.136, 7.979, 9.594], [3.532, 5.329, 2.38], [6.295, 0.274, 0.851], [7.702, 0.338, 4.858], [5.234, 10.413, 7.762], [8.621, 2.374, 2.088], [5.236, 9.31, 3.358], [7.678, 5.805, 3.026], [5.319, 7.417, 0.565], [5.409, 2.761, 3.5], [7.484, 7.105, 8.447], [1.885, 10.358, 7.89], [7.461, 3.797, 5.788], [3.267, 10.254, 0.08], [1.697, 2.536, 1.817], [9.341, 4.363, 8.348], [2.189, 7.772, 4.714], [7.899, 1.534, 9.006], [1.38, 5.813, 7.447], [3.956, 7.39, 8.167], [8.632, 9.066, 1.687], [6.238, 7.588, 5.54]], "O": [[6.251, 3.71, 9.976], [8.752, 3.18, 9.94], [7.465, 3.764, 3.64], [8.162, 2.752, 7.453], [8.507, 5.812, 9.812], [5.198, 6.284, 6.673], [1.85, 7.247, 8.735], [3.756, 3.13, 2.13], [10.113, 9.826, 2.962], [5.773, 6.504, 9.375], [7.4, 5.852, 5.12], [8.796, 4.39, 1.607], [2.882, 6.734, 6.413], [1.376, 1.532, 3.66], [4.501, 1.161, 0.506], [6.305, 0.415, 9.513], [1.471, 4.589, 2.121], [1.798, 0.533, 1.072], [8.84, 8.42, 9.003], [2.739, 5.795, 4.191], [0.609, 4.123, 8.559], [6.66, 1.972, 5.006], [4.558, 0.709, 6.329], [2.343, 2.981, 10.576], [10.51, 2.121, 1.246], [3.61, 0.247, 8.993], [3.528, 5.378, 8.407], [9.493, 4.397, 6.203], [9.634, 5.798, 3.814], [1.998, 1.333, 6.788], [5.078, 4.799, 3.673], [4.25, 8.253, 4.73], [6.661, 5.829, 1.214], [5.963, 8.457, 7.688], [7.399, 0.197, 7.162], [4.219, 7.244, 2.195], [4.037, 8.376, 10.024], [9.567, 10.487, 5.58], [1.68, 9.911, 4.859], [9.436, 0.354, 8.911], [6.638, 7.624, 3.477], [0.582, 6.948, 5.715], [6.384, 9.597, 5.137], [10.092, 6.322, 7.878], [7.454, 5.224, 7.633], [7.154, 10.321, 2.793], [10.056, 9.341, 0.333], [3.442, 9.185, 7.31], [1.042, 1.243, 9.087], [9.155, 1.448, 3.737], [4.774, 9.592, 1.386], [6.522, 2.184, 1.793], [0.267, 9.213, 7.605], [4.182, 2.957, 8.733], [8.944, 7.184, 1.959], [6.949, 8.801, 0.531], [1.471, 9.602, 9.879], [5.544, 3.849, 6.433], [2.251, 4.082, 6.622], [8.372, 0.787, 0.624], [0.296, 6.631, 0.237], [1.278, 7.519, 2.943], [4.54, 0.533, 3.597], [4.218, 5.2, 0.488], [8.189, 7.878, 6.494], [3.732, 2.891, 4.744]], "Ti": [[7.665, 4.674, 0.143], [0.124, 0.119, 4.145]]}}, "structure_relaxed_by_dft": {"cubic_cell_side_angstrom": 10.699, "positions_angstrom": {"Hf": [[0.005, 0.486, 10.637], [3.078, 1.025, 4.992], [5.375, 4.605, 8.259], [9.427, 6.322, 5.744], [9.035, 9.679, 7.422], [2.166, 2.775, 8.356], [3.795, 4.835, 5.592], [4.333, 3.176, 0.078], [0.132, 6.159, 2.109], [0.127, 7.957, 9.552], [3.499, 5.336, 2.385], [6.254, 0.284, 0.862], [7.661, 0.326, 4.847], [5.217, 10.393, 7.727], [8.606, 2.375, 2.1], [5.213, 9.247, 3.332], [7.672, 5.815, 3.018], [5.285, 7.364, 0.558], [5.393, 2.764, 3.487], [7.45, 7.086, 8.428], [1.871, 10.321, 7.869], [7.454, 3.795, 5.762], [3.247, 10.225, 0.076], [1.699, 2.527, 1.812], [9.325, 4.342, 8.329], [2.189, 7.733, 4.7], [7.846, 1.539, 8.971], [1.387, 5.783, 7.425], [3.935, 7.369, 8.15], [8.589, 9.052, 1.661], [6.205, 7.561, 5.529]], "O": [[6.255, 3.69, 9.943], [8.742, 3.144, 9.926], [7.454, 3.768, 3.608], [8.141, 2.75, 7.429], [8.479, 5.776, 9.78], [5.2, 6.253, 6.68], [1.849, 7.241, 8.689], [3.747, 3.152, 2.116], [10.067, 9.801, 2.96], [5.73, 6.479, 9.335], [7.388, 5.84, 5.107], [8.833, 4.399, 1.614], [2.894, 6.688, 6.382], [1.368, 1.53, 3.649], [4.469, 1.168, 0.52], [6.268, 0.407, 9.498], [1.467, 4.573, 2.095], [1.787, 0.543, 1.067], [8.799, 8.394, 8.999], [2.697, 5.747, 4.188], [0.612, 4.103, 8.531], [6.646, 1.971, 4.972], [4.548, 0.741, 6.308], [2.353, 2.974, 10.535], [10.476, 2.133, 1.249], [3.587, 0.258, 8.958], [3.503, 5.338, 8.373], [9.471, 4.393, 6.183], [9.621, 5.821, 3.808], [1.995, 1.319, 6.761], [5.06, 4.806, 3.673], [4.251, 8.187, 4.729], [6.652, 5.797, 1.21], [5.936, 8.432, 7.671], [7.359, 0.209, 7.144], [4.228, 7.249, 2.229], [4.008, 8.35, 9.997], [9.518, 10.429, 5.564], [1.683, 9.879, 4.837], [9.387, 0.36, 8.899], [6.648, 7.62, 3.463], [0.595, 6.942, 5.711], [6.34, 9.564, 5.131], [10.058, 6.305, 7.862], [7.443, 5.206, 7.608], [7.116, 10.294, 2.793], [10.032, 9.303, 0.329], [3.432, 9.158, 7.272], [1.028, 1.236, 9.056], [9.136, 1.456, 3.752], [4.755, 9.564, 1.369], [6.497, 2.21, 1.762], [0.242, 9.178, 7.593], [4.198, 2.94, 8.71], [8.924, 7.17, 1.932], [6.912, 8.738, 0.528], [1.457, 9.58, 9.851], [5.536, 3.829, 6.398], [2.25, 4.047, 6.606], [8.351, 0.753, 0.663], [0.288, 6.584, 0.203], [1.324, 7.476, 2.893], [4.518, 0.521, 3.567], [4.211, 5.228, 0.487], [8.158, 7.866, 6.495], [3.708, 2.882, 4.704]], "Ti": [[7.676, 4.641, 0.163], [0.11, 0.125, 4.144]]}}, "run_times": ["melt and quench on the learned potential PET-MAD-S 1.6, 4 runs (99 atoms): 3,669 to 5,099 s each on 4 vCPUs (AMD EPYC, Intel Xeon).", "r²SCAN+rVV10 relaxation in VASP, 6 runs (99 to 102 atoms): 439 to 1,669 s each on 16 vCPUs (AMD EPYC, Intel Xeon).", "r²SCAN response to a field in VASP, 4 runs (99 to 102 atoms): 797 to 1,464 s each on 16 vCPUs (AMD EPYC, Intel Xeon).", "r²SCAN+rVV10 force constants in VASP, 4 runs (99 to 102 atoms): 666 to 1,767 s each on 16 vCPUs (AMD EPYC, Intel Xeon).", "r²SCAN+rVV10 elastic constants in VASP, 6 runs (99 to 102 atoms): 1,008 to 3,268 s each on 16 vCPUs (AMD EPYC, Intel Xeon).", "HSE06 levels in VASP, 4 runs (99 to 102 atoms): 192 to 284 s each on 16 vCPUs (AMD EPYC, Intel Xeon).", "r²SCAN optical spectrum in VASP, 4 runs (99 to 102 atoms): 892 to 1,186 s each on 16 vCPUs (AMD EPYC).", "melt and quench on the learned potential PET-MAD-S 1.6 (with VASP's single points, to correct its pressure), 2 runs (102 atoms): 5,356 to 7,250 s each on 4 vCPUs (AMD EPYC)."]}